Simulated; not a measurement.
{"formula": "Ca2MnFeO5", "space_group": "Pnma", "property": "lattice thermal conductivity", "of": {"temperature_K": 300}, "method": {"name": "the phonons' Boltzmann equation with three-phonon, four-phonon and isotope scattering but none by spins, and wave-like tunnelling between branches, on forces from r²SCAN+U", "program": "The DFT code, phono3py 4.13 and FourPhonon 1.3, with our own scripts for the force constants", "known_error": "In our test of r²SCAN near 300 K on 44 crystals that are bonded in three dimensions, it lay typically 13% above single crystals' measured values and 50% above polycrystals', and one in ten was off by a factor of 2. None of those was a metal or a magnet, or held hydrogen."}, "notes": ["The crystal is taken as perfectly ordered, and any mixing of its elements on one kind of site, as in a solid solution, would usually lower the conductivity, and greatly if their masses differ widely.", "The conductivity is a mean over directions, for the perfect lattice as it is at 0 K, whether or not that survives to this temperature.", "The force constants were fitted to the forces in 40 randomly displaced supercells, with Born charges found by perturbation theory with PBEsol+U, on the crystal as relaxed in that, with a U of 3.5 eV on Fe and 3.9 eV on Mn.", "The forces are those of the antiferromagnetic state that was calculated, at 0 K. Heat that the spins carry is left out, and so is their scattering of phonons. That scattering would lower the lattice's part, above all where the spins are disordered. In our test at 300 K, MnF₂, MnO and MnTe, and NiO and Fe₂O₃ with a U, came out at 0.7 to 1.4 times their measured conductivities, but Cr₂O₃ at 3.4 times.", "The strongest bonds set the cubic forces' share, which says little of a loosely held atom.", "The carriers' medians are weighted by the heat that each mode carries, and that of the free path needn't be the product of the other two. These medians follow whichever modes still carry the heat, so more scattering can raise them.", "Branches are counted from the lowest at each wavevector.", "The phonons' mesh has 147 wavevectors, and a listed mode's share of the heat is that of all its equivalent wavevectors together. The modes nearest Γ also stand for the longer waves that the mesh misses, so their shares, and those of the lowest frequencies, depend on the mesh.", "Tunnelling between branches is in the conductivity, and is left out of the shares of the heat and of the medians.", "An element's sites are numbered in the order in which the structure lists them.", "The heat capacity and the diffusivity too are the vibrations' alone.", "Wavevectors q are in the reciprocal axes of the conventional cell.", "The remaining notes are on the crystal's structure and ground state.", "In our tests on oxides, the gap in r²SCAN with a U missed measured ones by 0.5 eV on average, and was about as often too wide as too narrow.", "r²SCAN+U can choose the wrong magnetic order, or give one to a crystal that really has none."], "values": {"conductivity_W_per_m_K": 4.3, "conductivity_by_axis_W_per_m_K": {"a": 4.2, "b": 4.0, "c": 4.6}, "isotopically_pure_conductivity_W_per_m_K": 4.3, "conductivity_in_100_nm_grains_W_per_m_K": 3.3, "conductivity_by_axis_within_one_100_nm_grain_W_per_m_K": {"a": 3.4, "b": 2.9, "c": 3.5}, "frequency_below_which_heat_is_carried_in_100_nm_grains_cm-1": {"50%": 83, "90%": 300}, "percent_of_heat_by_the_lowest_three_branches_in_100_nm_grains": 43, "lattice_thermal_diffusivity_mm2_per_s": 1.6, "isochoric_heat_capacity_MJ_per_m3_K": 2.68, "heat_carriers": {"median_free_path_nm": 31, "median_speed_km_per_s": 3.4, "median_lifetime_ps": 6.4, "percent_of_heat_capacity_that_carries_half_the_heat": 0.55}, "frequency_below_which_heat_is_carried_cm-1": {"50%": 69, "90%": 242}, "percent_of_heat_by_frequency_cm-1": {"0 to 50": 33, "50 to 100": 39, "100 to 150": 10, "150 to 200": 5, "200 to 250": 3, "250 to 300": 2, "300 to 350": 1, "350 to 400": 1, "over 400": 4}, "percent_of_heat_by_branch": {"1": 17, "2": 23, "3": 15, "4": 9, "5": 9, "6": 2, "7 to 108": 25}, "modes_that_carry_the_most_heat": [{"branch": 2, "at": "q = (0, 1/3, 0)", "equivalent_wavevectors": 2, "frequency_cm-1": 29, "speed_km_per_s": 4.0, "lifetime_ps": 48, "percent_of_heat": 4.5}, {"branch": 2, "at": "q = (0, 0, 1/7)", "equivalent_wavevectors": 2, "frequency_cm-1": 36, "speed_km_per_s": 4.0, "lifetime_ps": 31, "percent_of_heat": 3.5}, {"branch": 1, "at": "q = (0, 0, 1/7)", "equivalent_wavevectors": 2, "frequency_cm-1": 33, "speed_km_per_s": 3.7, "lifetime_ps": 34, "percent_of_heat": 3.4}, {"branch": 5, "at": "q = (0, 1/3, 1/7)", "equivalent_wavevectors": 4, "frequency_cm-1": 83, "speed_km_per_s": 6.6, "lifetime_ps": 6.1, "percent_of_heat": 3.1}, {"branch": 1, "at": "q = (0, 1/3, 0)", "equivalent_wavevectors": 2, "frequency_cm-1": 29, "speed_km_per_s": 4.0, "lifetime_ps": 33, "percent_of_heat": 3.1}, {"branch": 2, "at": "q = (1/7, 1/3, 0)", "equivalent_wavevectors": 4, "frequency_cm-1": 45, "speed_km_per_s": 3.9, "lifetime_ps": 17, "percent_of_heat": 3.0}, {"branch": 3, "at": "q = (0, 0, 1/7)", "equivalent_wavevectors": 2, "frequency_cm-1": 59, "speed_km_per_s": 5.9, "lifetime_ps": 12, "percent_of_heat": 2.9}, {"branch": 2, "at": "q = (1/7, 0, 0)", "equivalent_wavevectors": 2, "frequency_cm-1": 37, "speed_km_per_s": 3.9, "lifetime_ps": 24, "percent_of_heat": 2.8}], "heat_capacity_weighted_anharmonic_linewidth_percent_of_frequency": 2.6, "cubic_forces_at_classical_thermal_displacements_percent_of_harmonic": 17, "four_phonon_percent_of_heat_carrying_phonons_scattering": 6, "tunnelling_percent_of_conductivity": 17}, "structure": {"cell": {"a": 5.283, "b": 15.433, "c": 5.426}, "sites": [["Ca", "8d", 0.0228, 0.1109, 0.4804], ["Mn", "4a", 0, 0, 0], ["Fe", "4c", 0.0534, 0.25, 0.9404], ["O", "4c", 0.4121, 0.25, 0.8854], ["O", "8d", 0.0288, 0.6425, 0.9319], ["O", "8d", 0.226, 0.5142, 0.2749]], "relaxed_in": "r²SCAN+U (U = 1.7 eV on Mn and 2.5 eV on Fe)", "starting_structure": "a calculated one from the Materials Project"}, "ground_state": {"method": "r²SCAN+U", "program": "dft", "energy_above_hull_meV_per_atom": 6, "magnetic_order": "antiferromagnetic"}, "notes_on_the_results": {"notes": ["The conductivity would be 6% higher without four-phonon scattering, and unchanged in the relaxation-time approximation.", "Our own correction for the longest sound waves, which phono3py's mesh samples poorly, gives 15% of the conductivity.", "The grains' walls are taken to scatter every phonon. The conductivity in grains includes 0.75 W/(m K) of tunnelling, which was calculated again with the walls' scattering added to the modes' widths. The values by axis within one grain include tunnelling.", "Tunnelling isn't calculated again for the mean values without four-phonon scattering and with one isotope of each element, but is held at 0.74 W/(m K).", "By the fitted force constants, the lowest optical mode at Γ is 75 cm⁻¹, moving the atoms mostly along a, with 42% of its kinetic energy on Ca, 33% on Mn and 25% on O (19% on O3); and the lowest mode of the waves that double the cell, at q = (0, 1/2, 0), is 44 cm⁻¹, moving the atoms mostly along a, with 31% of its kinetic energy on Ca, 28% on O (13% on O3 and 11% on O2), 22% on Mn and 18% on Fe. A mode can be low because its atoms are heavy, so these shares needn't show which atom is held most loosely.", "A separate calculation of its harmonic spectrum, by frozen waves, found no imaginary mode at its own wavevectors."]}, "run_times": {"this_property": ["Drawing of randomly displaced supercells: 3 s on 4 vCPUs (AMD EPYC).", "r²SCAN+U single point, 44 runs (spin-polarised): from 55 s (144 atoms, 3 k-points) to 6.8 min (180 atoms, 10 k-points) on 16 vCPUs (AMD EPYC), summing to 91 min.", "PBEsol+U single point, 2 runs (36 atoms, 18 k-points, spin-polarised): 29 to 35 s each on 4 vCPUs (AMD EPYC).", "PBEsol+U single point (36 atoms, 100 k-points, spin-polarised): 38 s on 16 vCPUs (AMD EPYC).", "PBEsol+U search for the lowest filling of the orbitals (36 atoms, 9 k-points, spin-polarised, light settings): 28 s on 4 vCPUs (AMD EPYC).", "PBEsol+U relaxation (36 atoms, 18 k-points, spin-polarised, 6 steps): 29 s on 16 vCPUs (AMD EPYC).", "PBEsol+U single point with band energies, 2 runs (36 atoms, 100 k-points, spin-polarised): 41 s (bands at 11 k-points) and 65 s (bands at 64 k-points) on 16 vCPUs (AMD EPYC).", "PBEsol+U DFPT permittivity and Born charges with their ground state (36 atoms, 50 k-points, further k-points of its own for the field's response, spin-polarised): 5.0 min on 16 vCPUs (AMD EPYC).", "phono3py and FourPhonon, phonon Boltzmann transport with three-phonon scattering and randomly sampled four-phonon processes, after a fit of force constants to given forces (36 atoms, 147 three-phonon q-points): 11 min on 16 vCPUs (AMD EPYC).", "Together these used 29 vCPU-hours."]}}